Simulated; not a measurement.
{"formula": "La4AgN", "space_group": "Pmmn", "property": "relaxed structure and formation energy", "method": {"name": "r²SCAN", "program": "dft", "known_error": "On alloys and other crystals with few anions or none in our tests, it missed measured formation enthalpies by 0.05 eV per atom and volumes by 1.5% on average. Its competing phases and elements may have used any of our builds. Put on one zero, their energies agreed within 0.13 meV per atom in nine of ten, but about one magnetic run in fifty ended in another state."}, "notes": ["A learned potential took the relaxation's first steps, and DFT finished it. No distortion of lower symmetry was looked for, except any that an order of spins or orbitals brings, so the crystal may be unstable against one.", "The hull is built from a list of measured and predicted phases of these elements, in the same method. Most of those were relaxed by a learned potential and then loosely by DFT, which in a few left the potential's cell as it was.", "In our tests the cohesive energies of 22 transition metals missed by 0.4 eV per atom on average, and a compound carries its elements' errors in proportion.", "The states at the Fermi level are averaged over about 0.1 eV.", "A label such as La1 counts that element's sites, in the structure's order.", "The formation energy is relative to double hcp La, fcc Ag and N₂ molecules.", "Our list of phases has no other structure of this formula, so none was compared."], "caution": "Some of these results are doubtful; see the notes after them.", "values": {"formation_energy_eV_per_atom": -0.553, "energy_above_hull_meV_per_atom": 78, "cohesive_energy_eV_per_atom": 4.45, "band_gap_eV": 0.0, "states_at_fermi_level_per_eV_per_atom": 0.98, "unenhanced_sommerfeld_coefficient_mJ_per_K2_per_mol_of_atoms": 2.32, "density_g_per_cm3": 6.0, "volume_Å3_per_atom": 31.26, "magnetic_order": "none", "dimensions_of_bonding": 3, "is_polar": false, "nearest_neighbours_Å": {"La–N": 2.31, "La–Ag": 3.02}, "neighbours": {"La1": "2 N at 2.71 Å (179° apart), 1 Ag at 3.02 Å and 6 La (2 at 3.54 and 4 at 3.57 Å)", "La2": "1 N at 2.31 Å, 2 Ag at 3.32 Å and 10 La (2 at 3.54 and 8 at 3.99 to 4.14 Å)", "La3": "1 N at 2.32 Å, 3 Ag (1 at 3.11 and 2 at 3.76 Å) and 10 La at 3.57 to 4.14 Å", "Ag": "9 La (5 at 3.02 to 3.32 and 4 at 3.76 Å)", "N": "5 La (1 at 2.31, 2 at 2.32 and 2 at 2.71 Å) [NLa₅ trigonal bipyramid]"}, "lowest_mixture_of_other_formulas": [{"formula": "La3AgN", "space_group": "Pnma", "share_of_atoms": 0.833, "formation_energy_eV_per_atom": -0.757, "structure_is_by_analogy": true}, {"formula": "La", "share_of_atoms": 0.167}], "energy_above_that_mixture_meV_per_atom": 78}, "structure": {"origin_choice": 2, "cell": {"a": 5.417, "b": 9.578, "c": 7.231}, "sites": [["La", "2a", 0.25, 0.25, 0.116], ["La", "2b", 0.25, 0.75, 0.1998], ["La", "4e", 0.25, 0.5475, 0.7057], ["Ag", "2a", 0.25, 0.25, 0.5339], ["N", "2b", 0.25, 0.75, 0.8805]], "relaxed_in": "r²SCAN", "before_relaxation": {"source": "a calculated one from the Alexandria database", "space_group": "Pmmn", "origin_choice": 2, "cell": {"a": 5.402, "b": 9.557, "c": 7.252}, "sites": [["La", "2a", 0.25, 0.25, 0.1073], ["La", "2b", 0.25, 0.75, 0.2033], ["La", "4e", 0.25, 0.5484, 0.7075], ["Ag", "2a", 0.25, 0.25, 0.527], ["N", "2b", 0.25, 0.75, 0.8849]]}}, "notes_on_the_results": {"notes": ["In a separate calculation of its elastic constants at 0 K, a strain lowered the structure's energy, so it came out mechanically unstable. These values are for it undistorted.", "No lower state came from starting with parallel or opposed spins."]}, "run_times": {"relaxation_and_ground_state": ["The learned potential PET-MAD, first guess at the structure, which DFT may not use (12 atoms): 19 s on 4 vCPUs (AMD EPYC).", "r²SCAN single point, 18 runs (12 atoms): from 16 s (96 k-points, light settings) to 3.8 min (90 k-points, spin-polarised, light settings) on 4 vCPUs (Intel Xeon), summing to 28 min.", "r²SCAN single point, 5 runs: from 9 s (12 atoms, 240 k-points) to 73 s (24 atoms, 48 k-points, spin-polarised, light settings) on 16 vCPUs (AMD EPYC), summing to 3.6 min.", "r²SCAN relaxation (12 atoms, 120 k-points, 6 steps): 15 s on 16 vCPUs (AMD EPYC).", "r²SCAN single point with band energies (12 atoms, 120 k-points, bands at 135 k-points): 18 s on 16 vCPUs (AMD EPYC).", "Together these used 3.0 vCPU-hours."]}}